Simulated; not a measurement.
{"formula": "Mg2SbN3", "space_group": "Cmc2_1", "property": "Raman spectrum", "method": {"name": "harmonic modes at Γ, from force constants, Born charges and Raman tensors by perturbation theory in r²SCAN, with Placzek's formula for a powder's areas at 532 nm and 300 K, off resonance", "program": "The DFT code, with our own scripts for the modes, their symmetries and their areas", "known_error": "In our tests on 40 insulators, half of 110 measured Raman lines were met within 1.4%, and nine in ten within 7%; the line of largest area was the one that is measured strongest in 8 of 10 crystals (whose spectra we took from memory), and no efficiency was set against a measured one."}, "notes": ["Strongest means of largest area. Widths aren't calculated, and a narrow line may stand taller.", "Only a few kinds of bond are examined in naming a mode's motion, so it may also stretch others.", "The values leave out spin–orbit coupling.", "The remaining notes are on the crystal's structure and ground state.", "The gap in r²SCAN is typically 20 to 30% too narrow, by our tests."], "caution": "Some of these results are doubtful; see the notes after them.", "structure": {"cell": {"a": 10.257, "b": 5.897, "c": 5.357}, "sites": [["Mg", "8b", 0.1703, 0.1622, 0], ["Sb", "4a", 0, 0.3244, 0.4942], ["N", "4a", 0, 0.347, 0.8752], ["N", "8b", 0.1606, 0.1745, 0.3893]], "relaxed_in": "r²SCAN", "starting_structure": "a calculated one from the Materials Project"}, "values": {"lines_allowed_by_symmetry": 33, "strongest_line_cm-1": 741, "strongest_line_percent_of_area": 30, "strongest_line_efficiency_1e-9_per_cm_per_sr": 400, "total_efficiency_1e-9_per_cm_per_sr": 1300, "lines": [{"frequency_cm-1": 139, "symmetry": "A2", "area_percent_of_strongest": 6, "kinetic_energy_and_motion": "Sb 73%"}, {"frequency_cm-1": 146, "symmetry": "A1", "area_percent_of_strongest": 2, "kinetic_energy_and_motion": "Sb 67%, Mg 18%"}, {"frequency_cm-1": 204, "symmetry": "B2", "area_percent_of_strongest": 2, "kinetic_energy_and_motion": "Sb 84%"}, {"frequency_cm-1": 223, "symmetry": "A1", "area_percent_of_strongest": 11, "kinetic_energy_and_motion": "Mg 50%, Sb 35%, N 16%"}, {"frequency_cm-1": 244, "symmetry": "B2", "area_percent_of_strongest": "<1", "kinetic_energy_and_motion": "Mg 50%, Sb 30%, N 20%"}, {"frequency_cm-1": 256, "symmetry": "A2", "area_percent_of_strongest": 7, "kinetic_energy_and_motion": "Mg 70%, N 20%"}, {"frequency_cm-1": 269, "symmetry": "B1", "area_percent_of_strongest": 3, "kinetic_energy_and_motion": "Mg 82%"}, {"frequency_cm-1": 272, "symmetry": "A2", "area_percent_of_strongest": "<1", "kinetic_energy_and_motion": "Mg 83%, N 16%"}, {"frequency_cm-1": 302, "symmetry": "A1", "area_percent_of_strongest": 1, "kinetic_energy_and_motion": "Mg 67%, Sb 25%"}, {"frequency_cm-1": 311, "symmetry": "B1", "area_percent_of_strongest": "<1", "kinetic_energy_and_motion": "Mg 61%, Sb 25%"}, {"frequency_cm-1": 320, "symmetry": "B2", "area_percent_of_strongest": "<1", "kinetic_energy_and_motion": "Mg 89%"}, {"frequency_cm-1": 332, "symmetry": "A2", "area_percent_of_strongest": "<1", "kinetic_energy_and_motion": "Mg 68%, N 26%"}, {"frequency_cm-1": 338, "symmetry": "A1", "area_percent_of_strongest": "<1", "kinetic_energy_and_motion": "Mg 90%"}, {"frequency_cm-1": 343, "symmetry": "B1", "area_percent_of_strongest": "<1", "kinetic_energy_and_motion": "Mg 81%, N 19%"}, {"frequency_cm-1": 379, "symmetry": "B2", "area_percent_of_strongest": "<1", "kinetic_energy_and_motion": "Mg 91%"}, {"frequency_cm-1": 432, "symmetry": "A2", "area_percent_of_strongest": 1, "kinetic_energy_and_motion": "N 74%, Mg 26%; stretches Mg–N"}, {"frequency_cm-1": 444, "symmetry": "B1", "area_percent_of_strongest": "<1", "kinetic_energy_and_motion": "N 84%; stretches Mg–N"}, {"frequency_cm-1": 464, "symmetry": "A1", "area_percent_of_strongest": 6, "kinetic_energy_and_motion": "N 69%, Mg 30%; stretches Mg–N"}, {"frequency_cm-1": 475, "symmetry": "B1", "area_percent_of_strongest": 2, "kinetic_energy_and_motion": "N 75%, Mg 25%; stretches Mg–N"}, {"frequency_cm-1": 482, "symmetry": "A2", "area_percent_of_strongest": "<1", "kinetic_energy_and_motion": "N 79%, Mg 20%; stretches Mg–N"}, {"frequency_cm-1": 497, "symmetry": "B2", "area_percent_of_strongest": 10, "kinetic_energy_and_motion": "N 91%; stretches Mg–N"}, {"frequency_cm-1": 501, "symmetry": "A2", "area_percent_of_strongest": "<1", "kinetic_energy_and_motion": "N 81%, Mg 19%; stretches Mg–N"}, {"frequency_cm-1": 504, "symmetry": "A1", "area_percent_of_strongest": 60, "kinetic_energy_and_motion": "N 84%; stretches Mg–N"}, {"frequency_cm-1": 508, "symmetry": "B1", "area_percent_of_strongest": 10, "kinetic_energy_and_motion": "N 83%, Mg 17%; stretches Mg–N"}, {"frequency_cm-1": 522, "symmetry": "B2", "area_percent_of_strongest": 4, "kinetic_energy_and_motion": "N 71%, Mg 28%; stretches Mg–N"}, {"frequency_cm-1": 540, "symmetry": "A1", "area_percent_of_strongest": 52, "kinetic_energy_and_motion": "N 88%; stretches Mg–N"}, {"frequency_cm-1": 574, "symmetry": "B2", "area_percent_of_strongest": 6, "kinetic_energy_and_motion": "N 94%; stretches Sb–N and Mg–N"}, {"frequency_cm-1": 644, "symmetry": "A1", "area_percent_of_strongest": 12, "kinetic_energy_and_motion": "N 96%; stretches Sb–N"}, {"frequency_cm-1": 653, "symmetry": "B2", "area_percent_of_strongest": 3, "kinetic_energy_and_motion": "N 95%; stretches Sb–N"}, {"frequency_cm-1": 715, "symmetry": "A2", "area_percent_of_strongest": 17, "kinetic_energy_and_motion": "N 90%; stretches Sb–N"}, {"frequency_cm-1": 720, "symmetry": "B1", "area_percent_of_strongest": 5, "kinetic_energy_and_motion": "N 91%; stretches Sb–N"}, {"frequency_cm-1": 729, "symmetry": "B2", "area_percent_of_strongest": 9, "kinetic_energy_and_motion": "N 97%; stretches Sb–N"}, {"frequency_cm-1": 741, "symmetry": "A1", "area_percent_of_strongest": 100, "kinetic_energy_and_motion": "N 96%; stretches Sb–N"}], "optical_modes_by_where_symmetry_allows_them": {"Raman": "8A2", "Raman and infrared": "9A1 + 7B1 + 9B2"}, "mean_electronic_permittivity": 4.99}, "ground_state": {"method": "r²SCAN", "program": "dft", "energy_above_hull_meV_per_atom": 0, "magnetic_order": "none"}, "notes_on_the_results": {"notes": ["In the vibration at 741 cm⁻¹, with the largest move of an atom taken as 0.1 Å, the first-order changes of length include −0.01 to +0.10 Å for Sb–N (1.95 to 2.05 Å long, and changing most at 1.95) and −0.05 to 0.00 Å for Mg–N (2.07 to 2.16 Å long, and changing most at 2.07).", "For the three strongest lines, the sites with at least 15% of the kinetic energy are: N2 (96%) in the A1 line at 741 cm⁻¹; N1 (62%) and N2 (22%) in the A1 line at 504 cm⁻¹; N2 (56%) and N1 (32%) in the A1 line at 540 cm⁻¹. An element's sites are numbered in the structure's order.", "With a least direct gap of only 1.98 eV in r²SCAN, the Raman strengths are rough, and in our test a gap of 1.2 eV gave ZnO the wrong strongest line. They grow fast as a gap narrows, so any error in the gap shows in them, and a laser of 2.33 eV that is near the real gap, or above it, gives other strengths, by resonance.", "Polar modes are given at their transverse frequencies, with only the Raman area that is scattered within about 15 cm⁻¹ of those. Their longitudinal and oblique waves scatter at other frequencies, up to 805 cm⁻¹, and are left out of the lines, the total and the shares.", "A separate calculation of its harmonic spectrum, by frozen waves, found no imaginary mode at its own wavevectors.", "The remaining notes are on the crystal's structure and ground state.", "An estimate puts this formula's other structure higher. It rests on a stored DFT result in the DFT code's r²SCAN+rVV10, shifted by a fit to the scale of the DFT code's r²SCAN. Only the shift depends on a structure that a learned potential relaxed."]}, "run_times": {"this_property": ["r²SCAN DFPT Γ-point phonons, permittivity and Born charges with their ground state (12 atoms, 96 k-points, further k-points of its own for the field's response): 3.0 min on 4 vCPUs (Intel Xeon Platinum 8488C).", "r²SCAN DFPT Raman tensors and χ⁽²⁾ with their ground state (12 atoms, 80 k-points, 392-point k-mesh for the density and further k-points of its own for the field's response): 2.2 min on 16 vCPUs (AMD EPYC).", "Together these used 47 vCPU-minutes."]}}